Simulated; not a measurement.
{"formula": "Rb2NaNpF6", "space_group": "P-1", "property": "refractive index and optical absorption", "method": {"name": "r²SCAN by independent particles, moved to HSE06's gap, without excitons, local fields, phonons or spin–orbit coupling", "program": "dft", "known_error": "We have no test on magnets, and in our tests on 54 other crystals with direct gaps over 1.2 eV, it missed the refractive index measured below the gap by 3% on average."}, "notes": ["In a magnet one shift for all transitions is crude, and those within an ion's own shell, which colour many such crystals, are missing. With Np, spin–orbit coupling could lower the edge by anything from almost nothing to about 1.2 eV, and no value from this spectrum is corrected for that. If p, d or f levels of Np form a band edge, spin–orbit coupling mixes them, which can brighten a weak or forbidden transition, though not one that parity forbids, and can shrink the spread between polarisations. r²SCAN misplaces the f levels of Np, so the transitions from or to them are unreliable.", "Spin–orbit coupling, which is left out, splits a partly filled f shell, and may change the gap and this spectrum markedly.", "The onsets share the error of HSE06's gap. We have no test on such magnets, and in our tests on four magnetic dioxides of actinides HSE06 missed the measured gap by 0.3 eV on average.", "The remaining notes are on the crystal's structure and ground state.", "The crystal's structure is within 0.1 Å of space group C2/m.", "A partly filled 5f shell has several states in r²SCAN, and a calculation can end in one that is up to 0.1 eV per atom above the lowest, with another gap and another ranking of the magnetic orders. An order of the 5f electrons can distort a crystal far more here than it really does: in our tests it strained a cubic one by 3.5%.", "The ground state's moments on neptunium are the spins alone, without the orbital moments that spin–orbit coupling brings. The real moments on neptunium, and their order, may be quite different, or they may vanish.", "r²SCAN puts the filled 5f levels of neptunium too high and the empty ones too low, so the real gap may be much wider than r²SCAN's, as it was by 1.5 to 2 eV in our tests of three dioxides.", "With spin–orbit coupling a gap in r²SCAN is usually too narrow, so it needn't be nearer the real one than the gap without.", "r²SCAN can choose the wrong magnetic order, or give one to a crystal that really has none."], "caution": "The crystal's structure or ground state is in some doubt; see the notes after the results.", "structure": {"cell": {"a": 6.309, "b": 6.313, "c": 6.466, "alpha": 119.11, "beta": 90.17, "gamma": 119.88}, "sites": [["Rb", "2i", 0.2586, 0.5145, 0.7708], ["Na", "1a", 0, 0, 0], ["Np", "1f", 0.5, 0, 0.5], ["F", "2i", 0.2069, 0.9103, 0.2036], ["F", "2i", 0.2553, 0.4984, 0.3211], ["F", "2i", 0.2921, 0.0801, 0.7922]], "relaxed_in": "r²SCAN", "starting_structure": "a calculated one, made by putting other elements into a structure from the Materials Project or the Crystallography Open Database and relaxing it with the learned potential PET-OMat"}, "values": {"refractive_index_at_long_wavelengths": 1.49, "electronic_permittivity": 2.21, "refractive_index_at_589_nm": 1.5, "refractive_index_at_589_nm_by_polarisation": {"at 5° from a": 1.49, "at 27° from b": 1.49, "at 44° from c": 1.53}, "birefringence_at_long_wavelengths": 0.032, "birefringence_at_589_nm": 0.04, "abbe_number": null, "onset_of_direct_absorption_at_1_per_μm_eV": 4.42, "onset_above_band_gap_eV": 1.73, "onset_of_direct_absorption_at_10_per_μm_eV": 4.77, "direct_absorption_at_589_nm_per_μm": 0, "efficiency_of_an_ideal_solar_cell_0.5_μm_thick_by_direct_absorption_percent": 0.9}, "ground_state": {"method": "r²SCAN", "program": "dft", "energy_above_hull_meV_per_atom": 57, "magnetic_order": "ferromagnetic", "kind_of_order_is_decided_in_this_method": false}, "notes_on_the_results": {"notes": ["Every transition is moved up by 1.32 eV, which makes the least direct gap 2.69 eV, as in HSE06. That is also its band gap.", "The transition across r²SCAN's least direct gap, at Γ, is weak: its Kane energy 2|p|²/m is 0.02 eV, as a mean over polarisations. No transition at that point up to 3.0 eV higher has a mean Kane energy of 1 eV.", "Direct absorption that is under 1 per μm, but can still matter in a thick piece, begins at the least direct gap of 2.69 eV.", "Some polarisation reaches 1 per μm at 4.27 eV, and at 4.65 eV all of them do, a spread of 0.38 eV. The first polarisation lies at 46° from c and the last at 11° from a, 88° apart.", "Up to 10 eV, the mean ε₂, smoothed by 0.1 eV, has a peak of 1.0 at 4.9 eV.", "The mean index rises by 0.0117 from 656 to 486 nm, for an Abbe number of 42.9, which doesn't count, since the crystal absorbs at or near those wavelengths.", "Sunlight (AM1.5G) offers 4.1 mA/cm² above the band gap of 2.69 eV, of which a film 500 nm thick on a mirror, with no reflection at its front, absorbs 0.4. With only the radiative loss of a perfect absorber with that gap, a film's efficiency would be 0.9%.", "The remaining notes are on the crystal's structure and ground state.", "The crystal's relaxation began in space group I4/m with 10 atoms in the primitive cell, and didn't keep that symmetry.", "The magnetic order is undecided, since the lowest states are too close to rank with confidence.", "The gap depends on the order: in r²SCAN and on the same k-points, another state, with opposed spins and no net moment, has a gap that is 0.07 eV wider."]}, "run_times": {"this_property": ["HSE06 single point with band energies (10 atoms, 48 k-points, bands at 5 k-points, spin-polarised): 17 min on 16 vCPUs (Intel Xeon).", "PBEsol+U single point, 2 runs (10 atoms, 3×3×3 k-mesh, spin-polarised): 18 to 27 s each on 4 vCPUs (Intel Xeon).", "PBEsol+U search for the lowest filling of the orbitals (10 atoms, 3×3×3 k-mesh, spin-polarised, light settings): 47 s on 4 vCPUs (Intel Xeon).", "HSE06 single point with band energies, with its SCF unconverged, 2 runs (10 atoms, 48 k-points, bands at 5 k-points, spin-polarised): 2.2 to 3.5 min each on 16 vCPUs (Intel Xeon).", "r²SCAN single point with independent-particle optics, 2 runs (10 atoms, 6×6×6 k-mesh, spin-polarised): 96 s (1 k-point for the optics, 27 empty bands) and 9.3 min (49 empty bands, k·p interpolation between the k-points) on 16 vCPUs (Intel Xeon).", "Together these used 9.1 vCPU-hours."]}}